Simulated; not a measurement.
{"formula": "Nb2PS10", "space_group": "P2_12_12", "property": "point defect", "of": {"defect": "Br on S's site", "site": ["S", "4c", 0.1902, 0.7238, 0.0713]}, "method": {"name": "DD-RSH-CAM supercell at one k-point, with the atoms held where r²SCAN+rVV10 left them after a search in PBEsol, and corrected for its size", "program": "VASP 6.6.1, with our DFT code for the band gap and the permittivities, and pydefect 0.10.1 for the correction", "known_error": "Seventeen donors' levels were 0.19 eV from measured ones on average, but the six deeper than 0.1 eV were 0.4 off and the worst 1.7."}, "notes": ["Charges from +1 to −1 were calculated, in a supercell of 104 atoms whose images lie 14.4 Å apart. There, at one mean-value k-point, away from Γ, VASP relaxed 13 defect structures with PBEsol, and then, with r²SCAN+rVV10, the best at each charge that the defect held. A relaxation stops, often at its first step in the second functional, once it is predicted to gain under 4 meV more in the first or 8 meV in the second, and that gain is counted. One that runs out of steps may have up to 50 meV left. The size correction (after Kumagai and Oba) uses a static permittivity of 4.8 to 7.5 by axis. Of three sites it is on the one that is lowest at a charge of +1, by 0.30 and 0.44 eV in PBEsol. Its other charges were started only there, and on another site its levels may differ. Of the ten sites that S has, only three were calculated.", "VASP then ran DD-RSH-CAM on three of the defect's structures and on the perfect cell, with the atoms held. Those are the states that were stable in r²SCAN or might become so, and the hybrid hasn't tested any other charge. The valence-band top is the perfect cell's highest level, moved by r²SCAN's step from its k-point to the true top, and the gap of 3.0 eV is DD-RSH-CAM's by our DFT code. DD-RSH-CAM's share of exact exchange falls from 100% at short range to 19% at long range, which is the inverse of the crystal's electronic permittivity, and is half way between at 0.4 Å. Where a band edge is made of d levels whose shell isn't full, DD-RSH-CAM's gap can be far too wide: by 1 to 3 eV in the monoxides from MnO to NiO (Liu et al., 2020, J. Phys.: Condens. Matter 32, 015502). In our tests it is 0.7 eV too wide in TiO₂, whose shell is empty, and in LiCoO₂, whose cobalt has no moment, it is 6.5 eV where HSE06 gives 4.2.", "Only the nearest neighbours are listed, so longer bonds may be left out.", "The remaining notes are on the crystal's structure and ground state.", "The gap in r²SCAN+rVV10 is typically 20 to 30% too narrow, by our tests."], "structure": {"cell": {"a": 12.991, "b": 13.84, "c": 7.195}, "sites": [["Nb", "4c", 0.0827, 0.2457, 0.4394], ["Nb", "4c", 0.2093, 0.748, 0.4314], ["P", "4c", 0.0571, 0.6539, 0.1226], ["S", "4c", 0.0601, 0.6187, 0.3997], ["S", "4c", 0.0663, 0.8128, 0.6464], ["S", "4c", 0.0655, 0.8765, 0.3901], ["S", "4c", 0.0716, 0.5327, 0.9455], ["S", "4c", 0.0736, 0.2718, 0.0804], ["S", "4c", 0.1508, 0.357, 0.6815], ["S", "4c", 0.1704, 0.1074, 0.596], ["S", "4c", 0.1902, 0.7238, 0.0713], ["S", "4c", 0.2001, 0.3869, 0.4196], ["S", "4c", 0.2211, 0.1325, 0.3328]], "relaxed_in": "r²SCAN+rVV10", "starting_structure": "a measured one from the Crystallography Open Database"}, "values": {"host_band_gap_eV": 3.01, "stable_charges": [1, -1], "further_charges_may_be_stable": true, "transition_levels": [{"charges": "+1/-1", "above_valence_band_eV": 1.11, "below_conduction_band_eV": 1.9}]}, "ground_state": {"method": "r²SCAN+rVV10", "program": "our DFT code", "energy_above_hull_meV_per_atom": 0, "magnetic_order": "none"}, "notes_on_the_results": {"notes": ["As the Fermi level rises through the gap, the defect's charge goes from +1 to −1. (+1/−1) lies 1.11 eV above the valence-band top and 1.90 eV below the conduction-band bottom. It takes more than one electron at once, but there the charge 0 lies 0.03 eV higher, so near that a negative U isn't shown.", "Counting from the valence-band top, the study from r²SCAN+rVV10's energies, in HSE06's gap of 2.4 eV, has (+1/0) at 0.64 eV; (0/−1) at 0.74 eV. That puts (+1/0) 1.72 eV and (0/−1) 1.62 eV below HSE06's conduction-band bottom.", "At a charge of +1, it has 1 P at 2.31 Å and 1 Nb at 2.81 Å, where S had 1 P at 2.02 Å and 1 Nb at 2.62 Å. At a charge of −1, it has 1 Nb at 2.66 Å and 2 S at 3.23 Å, where S had 1 P at 2.02 Å, 1 Nb at 2.62 Å and 2 S at 3.19 to 3.37 Å (of which 1 P is now 3.57 Å away), and one P atom has moved 1.5 Å away from the defect's site."]}, "run_times": {"this_property": ["Our DFT code, r²SCAN DFPT permittivity and Born charges with their ground state (52 atoms, 16 k-points, further k-points of its own for the field's response): 6 s on one H100 GPU.", "Our DFT code, RPA@r²SCAN dielectric matrix at one q-point with its ground state (52 atoms, 2 k-points, 5,396 empty bands, 100 eV screening cutoff): 49 min on 16 vCPUs (AMD EPYC).", "Our DFT code, DD-RSH-CAM single point (52 atoms, 4 k-points): 4.2 min on 32 vCPUs (AMD EPYC).", "Our DFT code, DD-RSH-CAM's screened stand-in single point with band energies (52 atoms, 4 k-points, bands at 3 k-points): 9.2 min on 32 vCPUs (AMD EPYC).", "Our DFT code, r²SCAN single point (52 atoms, 8 k-points): 29 s on 4 vCPUs (Intel Xeon 6975P-C).", "Our DFT code, r²SCAN single point (52 atoms, 32 k-points): 21 s on 16 vCPUs (AMD EPYC).", "Our DFT code, r²SCAN single point with band energies, 2 runs (52 atoms, 8 k-points): 4 s (bands at 36 k-points) and 5 s (bands at 52 k-points) on one H100 GPU.", "Our DFT code, r²SCAN single point with band energies, 4 runs (52 atoms): from 34 s (16 k-points, bands at 4 k-points) to 1.9 min (8 k-points, bands at 8 k-points) on 4 vCPUs, summing to 4.8 min.", "Our DFT code, HSE06 single point with band energies (52 atoms, 4 k-points, bands at 3 k-points): 6.0 min on 32 vCPUs (AMD EPYC).", "Our DFT code, r²SCAN DFPT Γ-point phonons, permittivity and Born charges with their ground state (52 atoms, 16 k-points, further k-points of its own for the field's response): 8.5 min on 16 vCPUs (AMD EPYC).", "pydefect, finite-size charge corrections, 14 runs: 2 to 4 s each on 4 vCPUs (AMD EPYC), summing to 41 s.", "Its runs, timed or not, include those on the perfect crystal, and the semilocal search for the defect's structures."]}}